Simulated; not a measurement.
{"formula": "FrVBr3", "space_group": "P6_3/mmc", "property": "effective masses", "method": {"name": "r²SCAN+U+rVV10 without spin–orbit coupling or phonons, as the bare bands' conductivity masses, averaged over each edge's carriers at 300 K", "program": "The DFT code and BoltzTraP2 26.3.1"}, "notes": ["A carrier's mass is the harmonic mean over directions.", "The distance to the next band is the least at one k-point, among the states within 0.1 eV of the edge.", "The masses are averaged over magnetic domains.", "The moments are held in their order, which a real crystal may have lost at 300 K. Another order, even of nearly the same energy, can halve or double a heavy mass.", "These masses can depend strongly on the U, and with the same U two codes differed by a quarter in one of our tests. Real carriers in such a crystal may hop as small polarons, which are left out.", "The remaining notes are on the crystal's structure and ground state.", "Nearly all the compounds of Fr from which the hull is built are copies of like elements' compounds, so a missing competing phase is likelier than usual.", "In our tests on five chlorides and bromides, the gap in r²SCAN with a U was up to 1.5 eV too narrow.", "r²SCAN+U+rVV10 can choose the wrong magnetic order, or give one to a crystal that really has none."], "caution": "Some of these results are doubtful; see the notes after them.", "values": {"electron_mass_mₑ": 4.3, "electron_masses_by_direction_mₑ": {"in the ab plane": 4.6, "along c": 3.7}, "electron_density_of_states_mass_mₑ": 4.5, "effective_density_of_conduction_states_at_300_K_per_cm3": 2.4e+20, "distance_to_the_next_conduction_band_of_its_spin_eV": 0.0, "hole_mass_mₑ": 9.0, "hole_masses_by_direction_mₑ": {"in the ab plane": 14, "along c": 5.3}, "hole_density_of_states_mass_mₑ": 14, "effective_density_of_valence_states_at_300_K_per_cm3": 1.3e+21, "distance_to_the_next_valence_band_of_its_spin_eV": 0.0}, "structure": {"cell": {"a": 7.62, "c": 6.328}, "sites": [["Fr", "2c", "1/3", "2/3", 0.25], ["V", "2a", 0, 0, 0], ["Br", "6h", 0.8392, 0.6784, 0.25]], "relaxed_in": "r²SCAN+U+rVV10 (U = 1 eV on V)", "starting_structure": "a guess, made by putting other elements into another crystal's structure, with its cell estimated from like compounds, by learned potentials and a fit to DFT's volumes"}, "ground_state": {"method": "r²SCAN+U+rVV10", "program": "dft", "energy_above_hull_meV_per_atom": 0, "magnetic_order": "antiferromagnetic"}, "notes_on_the_results": {"notes": ["HSE06 puts a band edge in another valley, so the masses may differ from these.", "The magnetic cell is twice as large as the crystal's primitive cell. That folds the bands, so the next band can be the same one, brought from another wavevector."], "on_the_method": {"known_error": "We have no test on magnets or on bands as narrow as its electrons' and holes', whose masses depend strongly on the functional and the U, and whose real carriers often hop as small polarons."}}, "run_times": {"this_property": ["r²SCAN+U+rVV10 single point with band energies, 5 runs (20 atoms, 64 k-points, spin-polarised): from 46 s (bands at 24 k-points) to 9.4 min (bands at 320 k-points) on 16 vCPUs (Intel Xeon), summing to 21 min.", "BoltzTraP2, band interpolation and Boltzmann transport (20 atoms, 20 bands, 387 irreducible k-points): 4 s on 4 vCPUs (AMD EPYC).", "Together these used 5.7 vCPU-hours."]}}